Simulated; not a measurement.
{"formula": "CsS2IO8", "space_group": "C2/m", "property": "orbital make-up of the electronic states", "method": {"name": "r²SCAN, with Löwdin's projections of the states", "program": "our DFT code", "known_error": "In our tests on 61 crystals, our DFT code and VASP agreed within 0.05 eV on a centre and 1 point on a share nine times in ten, but another choice of orbitals often changes a share by 10 to 60% of itself, and typically moves a centre by 0.1 eV, or by 0.3 for an early metal's d and 0.7 for a metal's p."}, "notes": ["Our DFT code projects the states on free atoms' orbitals, made orthogonal by Löwdin's method, and our own script averages over energy, so counts and shares are approximate.", "A shell's centre is the mean energy of the middle 80% of its filled states, over all its element's atoms, and its marks are the means around their 10% and 90% points. Its count includes its share of the bonds, so a formally empty shell has one too.", "What a shell has below the lowest energy that is counted, as in the 2s bands of N, O and F, is left out, so its count can be short.", "Energies are from the valence-band top, and states are counted down to −12 eV, or −17 for Cs 5p. A shell may have gaps between its marks, so its centre is a mean and needn't be a level. Weight in a distant band can pull a mark far out, and the centre too.", "The shares of the highest filled and the lowest empty state are means over any states that are degenerate with them. Those within 0.3 eV can differ, since a flatter band nearby can outweigh that state.", "The rest of the states lies in shells that aren't named, such as most elements' outer s, or in no orbital, as between the atoms. Most metals' empty p shells aren't projected on, so their neighbours' counts and shares take in part of that weight.", "The empty d shell of Cs isn't projected on, so the other atoms' shares take in part of that weight.", "These states are calculated without spin–orbit coupling, which would split Cs 5p and I 5p.", "The remaining notes are on the crystal's structure and ground state.", "The gap in r²SCAN is typically 20 to 30% too narrow, by our tests."], "structure": {"cell": {"a": 10.253, "b": 5.247, "c": 9.277, "beta": 114.6}, "sites": [["Cs", "2a", 0, 0, 0], ["S", "4i", 0.405, 0, 0.261], ["I", "2c", 0, 0, 0.5], ["O", "4i", 0.2916, 0, 0.3137], ["O", "4i", 0.3647, 0, 0.0921], ["O", "8j", 0.0064, 0.2709, 0.33]], "relaxed_in": "r²SCAN", "starting_structure": "a calculated one from the Alexandria database"}, "values": {"filled_shells": {"Cs 5p": {"electrons_per_atom": 6.0, "centre_eV": -5.45, "lower_mark_eV": -5.9, "upper_mark_eV": -4.4}, "S 3p": {"electrons_per_atom": 1.2, "centre_eV": -6.08, "lower_mark_eV": -8.0, "upper_mark_eV": -3.4}, "I 5p": {"electrons_per_atom": 3.3, "centre_eV": -3.08, "lower_mark_eV": -8.9, "upper_mark_eV": -0.1}, "O 2p": {"electrons_per_atom": 4.8, "centre_eV": -2.99, "lower_mark_eV": -7.0, "upper_mark_eV": -0.7}}, "shares_within_0.3_eV_of_the_valence_band_top_percent": {"O 2p": 50, "I 5p": 47, "the rest": 2}, "shares_within_0.3_eV_of_the_conduction_band_bottom_percent": {"I 5p": 57, "O 2p": 25, "S 3p": 3, "the rest": 15}, "shares_of_the_highest_filled_state_percent": {"O 2p": 53, "I 5p": 45, "the rest": 2}, "shares_of_the_lowest_empty_state_percent": {"I 5p": 55, "O 2p": 16, "S 3p": 4, "the rest": 24}}, "ground_state": {"method": "r²SCAN", "program": "our DFT code", "energy_above_hull_meV_per_atom": 0, "magnetic_order": "none"}, "notes_on_the_results": {"notes": ["The highest energy at which Cs 5p holds most of the states is −4.99 eV, and the next band begins 0.20 eV above that."]}, "run_times": {"this_property": ["Our DFT code, r²SCAN single point with density of states (12 atoms, 6×6×6 k-mesh, 13×13×13 k-mesh for the density of states): 81 s on 16 vCPUs (Intel Xeon)."]}}